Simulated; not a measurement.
{"fragment": "CH2C(C)C(C)CH2", "formula": "C6H4", "face": "Ru(10-15)", "about": "Part of a network of reactions for the thermal atomic layer deposition of Ru on itself. The slab was cut from the crystal at rev-vdW-DF2's lattice (a = 2.711, c = 4.276 Å), and is 7.2 Å thick, with its lowest 50% of atoms held. It has narrow (0001) terraces, between steps of both close-packed sorts. In rev-vdW-DF2's tests of this slab with Cl, CO and an adatom, a finer k-mesh than the energies' moved an energy of adsorption by up to 0.01 eV (0.6%), a wider cell (where the site was the same) by 0.01 eV (0.6%), and more held layers by 0.13 eV (7.0%), where the percentages are of those energies' mean size.", "method": "Plane-wave PAW DFT. rev-vdW-DF2 made the structures and vibrations, from starts that learned potentials proposed, and r²SCAN+rVV10, optB88-vdW and RPBE are single points on those structures. optB88-vdW is close kin to rev-vdW-DF2, so their agreement shows little, and RPBE has no dispersion, so it binds large fragments too weakly. A star marks what is adsorbed. Each fragment is alone in its cell on a clean face, where a film that grows is crowded and rough. Energies are electronic, with no zero-point energy unless they say so. The slab is Ru80, with its lowest 40 atoms held, in a cell of 1.35 nm² by 22.5 Å, with a dipole correction. Its k-mesh is 2×2 shifted for structures and 3×3 for energies, which are extrapolated from a Gaussian smearing of 0.2 eV. Each energy had a search for lower electronic states. rev-vdW-DF2's also tested for a magnet, and the other methods have spin only where it found one. Free molecules and solids were relaxed in rev-vdW-DF2 too, in cells and meshes of their own, and each method has one cutoff for them and the slab. Atoms count as bonded within 1.22 times the sum of their covalent radii plus 0.1 Å, and hollows of different stacking aren't told apart. Wavenumbers are with the slab held still, so by the reduced mass the stretch of a bond to one of its atoms is too low, by up to about half where that atom is much the lighter.", "search": "The learned potential PET-MAD relaxed 112 starts, which were made by docking it at random sites. It then tried 96 changes to the lowest. Another learned potential relaxed 144 more starts. DFT relaxed 5 of the proposed structures.", "known_errors": ["Against 9 binding energies of H, O and small molecules on Ru, Rh and Ir, derived from measurements, the mean absolute error was 0.33 eV (29% of the mean size) in rev-vdW-DF2, 0.49 (43%) in r²SCAN+rVV10, 0.33 (29%) in optB88-vdW and 0.29 (25%) in RPBE. In rev-vdW-DF2, all of them were too strong. RPBE's error is mostly that of NH₃ and two alkanes, which it binds too weakly or not at all. In rev-vdW-DF2, 7 differences between them of over 0.2 eV (0.61 on average) were 25% off, and 100% had the right sign. So rev-vdW-DF2 missed our pass mark (0.2 eV and 25%, with differences under 50% off and 85% right in sign). Trends between faces are barely tested. No measured case had a halogen, a precursor or a large ligand, or was on Mo or a compound.", "A random 75 early fragments were searched again, about three times as hard and from another seed. In rev-vdW-DF2 that found a state over 0.1 eV lower (3% of a mean formation energy) in 6 of them, by at most 0.8 eV. The larger ones among them had had about 50 to 65 starts on PET-MAD, where later ones have 112."], "first_starts_that_became_something_else_on_PET-MAD": {"cyclo[C(C(C)(CH2))CCH2]*": 3, "CH2C(C)CH2CC*": 1, "CH2C(C)CCH2C*": 1}, "formation_energy_eV": {"reaction": "6 CH4(g) → CH2C(C)C(C)CH2* + 10 H2(g)", "rev-vdW-DF2": 4.71, "r²SCAN+rVV10": 5.31, "optB88-vdW": 4.98, "RPBE": 7.07, "range": "2.36 eV, 43% of their mean size (0.60 eV without RPBE)", "signs": "agree"}, "in_rev-vdW-DF2": {"bonded": "C to 3 Ru (×2); C to 1 Ru (×3); C to 2 Ru", "bonds_to_the_slab_Å": {"C1–Ru(s)": [2.03, 2.05, 2.07], "C2–Ru(s)": [2.2], "C3–Ru(s)": [2.35, 2.41], "C6–Ru(s)": [2.32], "C7–Ru(s)": [2.0, 2.01, 2.08], "C8–Ru(s)": [2.24]}, "own_bonds_Å": {"C1–C2": 1.49, "C2–C3": 1.44, "C2–C6": 1.48, "C6–C7": 1.46, "C6–C8": 1.45}, "bader_charge_e": -1.35, "bader_charges_e": {"C1": -0.49, "C2": -0.06, "C3": -0.23, "C6": -0.06, "C7": -0.49, "C8": -0.19}, "work_function_eV": {"clean": 4.87, "with_it": 4.57}, "d_band_centre_of_the_bonded_atoms_when_clean_eV": -1.45, "largest_move_of_a_slab_atom_Å": 0.14, "wavenumbers_cm-1": "133 232 268 289 299 326 433 439 496 551 561 567 596 607 643 792 861 865 937 984 1093 1182 1253 1262 1380 1399 2812 2945 3057 3064", "poses_and_their_eV_above_it_on_the_structures_mesh": [["C to 3 Ru (×2); C to 1 Ru (×3); C to 2 Ru", 0.0], ["C to 4 Ru (×2); C to 1 Ru (×4)", 0.07], ["C to 3 Ru (×2); C to 1 Ru (×4)", 0.09], ["C to 3 Ru; C to 1 Ru (×4); C to 4 Ru", 0.24]], "structure_Å": "C1 0.00 0.00 0.01; C2 0.90 -0.58 1.05; C3 1.87 0.26 1.71; H4 1.55 1.32 1.86; H5 2.45 -0.12 2.54; C6 1.02 -2.05 1.01; C7 0.23 -2.68 -0.05; C8 1.97 -2.90 1.72; H9 1.59 -3.90 1.96; H10 2.55 -2.45 2.54; Ru(s) 0.21 1.46 -1.41; Ru(s) 0.47 -1.26 -1.56; Ru(s) -1.92 -0.14 -0.62; Ru(s) 2.73 -0.95 -0.11; Ru(s) 2.55 1.71 -0.09; Ru(s) 0.80 -4.00 -1.45; Ru(s) -1.67 -2.86 -0.64; Ru(s) 3.11 -3.63 -0.07"}, "run_times": ["a search for a fragment's poses with the learned potential PET-MAD (90 atoms): 878 s on 16 vCPUs (Intel Xeon).", "relaxations with a learned potential, and not DFT (90 atoms): 22 s on one shared H100.", "rev-vdW-DF2 relaxation of a slab, 6 runs (80 to 90 atoms): 45 to 344 s each on 16 vCPUs (AMD EPYC, Intel Xeon).", "rev-vdW-DF2 single point on a slab, with a search for lower electronic states, 4 runs (80 to 90 atoms): 29 to 508 s each on 16 vCPUs (AMD EPYC, Intel Xeon).", "r²SCAN+rVV10 single point on a slab, with a search for lower electronic states, 2 runs (80 to 90 atoms): 156 to 940 s each on 16 vCPUs (AMD EPYC, Intel Xeon).", "optB88-vdW single point on a slab, with a search for lower electronic states, 2 runs (80 to 90 atoms): 54 to 386 s each on 16 vCPUs (AMD EPYC, Intel Xeon).", "RPBE single point on a slab, with a search for lower electronic states, 2 runs (80 to 90 atoms): 37 to 353 s each on 16 vCPUs (AMD EPYC, Intel Xeon).", "rev-vdW-DF2 force constants of an adsorbate by finite differences in the DFT code, 2 runs (90 atoms): 842 to 2,229 s each on 16 vCPUs (Intel Xeon)."]}